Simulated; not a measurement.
{"formula": "Cr4RhIr3", "space_group": "Pmma", "property": "electric field gradients and quadrupole couplings", "method": {"name": "r²SCAN", "program": "dft", "known_error": "These runs use the DFT code's usual PAW data, as the ground state did."}, "notes": ["The gradients are for atoms at rest. Vzz is the tensor's principal value of largest size. A coupling is the size of eQVzz/h, for the isotope's tabulated quadrupole moment Q (Stone, IAEA, INDC(NDS)-0833, 2021). A site's number counts its element's sites in the structure's order.", "Spin–orbit coupling is left out, which can move the gradients at and beside Ir. In our tests it moved some heavy elements' by next to nothing, and Bi's in Bi₂Se₃ by over half.", "The gradients are those of the magnetic state, whose order, uneven filling of the orbitals or slight distortion can give a site a gradient or an asymmetry that the structure's symmetry forbids. Where it makes a site's atoms differ, the largest is given. An NQR line leaves out the hyperfine field of that order, which would split it.", "The remaining notes are on the crystal's structure and ground state.", "r²SCAN can give a metal moments that are too large, or that the real one lacks, and can choose the wrong order.", "r²SCAN's large moments on Cr made several metals' volumes over 5% too large in our tests."], "caution": "Some of these results are doubtful; see the notes after them.", "values": {"sites": {"Cr1": {"Vzz_1e21_V_per_m2": -0.98, "asymmetry": 0.1, "isotope": "53Cr", "quadrupole_coupling_size_MHz": 3.54, "highest_NQR_line_MHz": 1.77}, "Cr2": {"Vzz_1e21_V_per_m2": 1.16, "asymmetry": 0.5, "isotope": "53Cr", "quadrupole_coupling_size_MHz": 4.22, "highest_NQR_line_MHz": 2.19}, "Rh": {"Vzz_1e21_V_per_m2": 5.27, "asymmetry": 0.63}, "Ir1": {"Vzz_1e21_V_per_m2": 9.19, "asymmetry": 0.31, "Vzz_axis": "at 33° to its shortest bond (to Cr)", "isotope": "191Ir", "quadrupole_coupling_size_MHz": 181, "highest_NQR_line_MHz": 92.1}, "Ir2": {"Vzz_1e21_V_per_m2": -10.4, "asymmetry": 0.87, "Vzz_axis": "along b (towards a neighbouring Ir)", "isotope": "191Ir", "quadrupole_coupling_size_MHz": 204, "highest_NQR_line_MHz": 114}, "Ir3": {"Vzz_1e21_V_per_m2": -7.41, "asymmetry": 0.64, "Vzz_axis": "along b (towards a neighbouring Ir)", "isotope": "191Ir", "quadrupole_coupling_size_MHz": 146, "highest_NQR_line_MHz": 78.0}}}, "structure": {"cell": {"a": 8.653, "b": 5.469, "c": 4.599}, "sites": [["Cr", "4g", 0, 0.2505, 0], ["Cr", "4k", 0.25, 0.2504, 0.351], ["Rh", "2c", 0, 0, 0.5], ["Ir", "2d", 0, 0.5, 0.5], ["Ir", "2e", 0.25, 0, 0.8591], ["Ir", "2f", 0.25, 0.5, 0.8547]], "relaxed_in": "r²SCAN", "starting_structure": "a calculated one from the Alexandria database"}, "ground_state": {"method": "r²SCAN", "program": "dft", "energy_above_hull_meV_per_atom": null, "magnetic_order": "antiferromagnetic"}, "notes_on_the_results": {"notes": ["By Löwdin's projections in the DFT code, Ir1's d orbitals hold 7.97 electrons, and dxy + dx²−y² − (dxz + dyz)/2 − dz² is −0.01, with z along the axis of Vzz; Ir2's d orbitals hold 7.98 electrons, and dxy + dx²−y² − (dxz + dyz)/2 − dz² is +0.05, with z along the axis of Vzz; Ir3's d orbitals hold 7.97 electrons, and dxy + dx²−y² − (dxz + dyz)/2 − dz² is +0.04, with z along the axis of Vzz. These counts move charge from anions to cations, so they compare only between sites with like neighbours, and to about 0.03 electron. A positive imbalance makes Vzz more positive, but uneven p orbitals, which aren't counted, often outweigh it.", "The gradient at Ir1, Ir2 and Ir3 is less sure than the known error says.", "At Cr1, Cr2 and Rh, a coarser mesh of k-points may change the gradient by up to a quarter, or by 0.04 × 10²¹ V/m² where it is small.", "Where the asymmetry is near 1, Vzz's sign and axis say little.", "The remaining notes are on the crystal's structure and ground state.", "We don't give the energy above the hull, which is in doubt."]}, "run_times": {"this_property": ["r²SCAN single point with electric field gradients (32 atoms, 224 k-points, spin-polarised): 2.5 min on 16 vCPUs (Intel Xeon).", "r²SCAN single point with electric field gradients on a coarser k-mesh as a check (32 atoms, 128 k-points, spin-polarised): 2.2 min on 16 vCPUs (Intel Xeon).", "r²SCAN single point (32 atoms, 224 k-points, spin-polarised): 3.5 min on 16 vCPUs (Intel Xeon).", "Together these used 2.2 vCPU-hours."]}}